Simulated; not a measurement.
{"formula": "Mg4SnGe", "space_group": "P4/mmm", "property": "band gap", "method": {"name": "HSE06, without phonons or spin–orbit coupling, but for the values that name the coupling", "program": "dft", "known_error": "In our tests on 27 semiconductors to which it gave under 1 eV, HSE06 missed the measured gap by 0.2 eV on average."}, "notes": ["The change that spin–orbit coupling makes to the gap is from HSE06 made self-consistent with it.", "The gap with the coupling is the one to compare with measurement.", "In our tests on 16 gaps under 4 eV, HSE06 with the coupling was 0.2 eV narrower than measured on average, and it can be 1 eV narrower in an ionic crystal.", "The remaining notes are on the crystal's structure and ground state.", "The ground state's two gaps alone don't show whether spin–orbit coupling has inverted the bands."], "caution": "Some of these results are doubtful; see the notes after them.", "structure": {"cell": {"a": 4.637, "c": 6.594}, "sites": [["Mg", "4i", 0, 0.5, 0.2598], ["Sn", "1a", 0, 0, 0], ["Ge", "1d", 0.5, 0.5, 0.5]], "relaxed_in": "r²SCAN", "starting_structure": "a calculated one from the Alexandria database"}, "values": {"band_gap_eV": 0.29, "gap_type": "direct", "valence_top_at": "Γ", "conduction_bottom_at": "Γ", "least_direct_gap_eV": 0.29, "band_gap_with_spin_orbit_eV": 0.17, "least_direct_gap_with_spin_orbit_eV": 0.17}, "ground_state": {"method": "r²SCAN", "program": "dft", "energy_above_hull_meV_per_atom": 17, "band_gap_eV": 0.23, "band_gap_with_spin_orbit_eV": 0.11, "magnetic_order": "none"}, "notes_on_the_results": {"notes": ["In so narrow a gap the coupling may have inverted the bands, which this calculation doesn't check."]}, "run_times": {"this_property": ["HSE06 single point with band energies, 4 runs (6 atoms, 108 k-points): from 10 s (bands at 1 k-point) to 13 s (bands at 3 k-points) on 16 vCPUs (AMD EPYC), summing to 46 s.", "HSE06+SOC single point (6 atoms, 108 k-points): 39 s on 16 vCPUs (AMD EPYC).", "HSE06+SOC single point with band energies, 3 runs (6 atoms, 108 k-points, bands at 3 k-points): 66 to 70 s each on 16 vCPUs (AMD EPYC), summing to 3.4 min.", "Together these used 77 vCPU-minutes."]}}